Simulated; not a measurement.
{"formula": "Li2AgPS4", "space_group": "Pmn2_1", "property": "electric field gradients and quadrupole couplings", "method": {"name": "r²SCAN", "program": "dft", "known_error": "In our tests on 74 crystals, 83 quadrupole couplings of various elements lay typically 10% from the measured ones, and within 25% four times in five, though small ones can be far off."}, "notes": ["The gradients are for atoms at rest. Vzz is the tensor's principal value of largest size. A coupling is the size of eQVzz/h, for the isotope's tabulated quadrupole moment Q (Stone, IAEA, INDC(NDS)-0833, 2021). A site's number counts its element's sites in the structure's order.", "The remaining notes are on the crystal's structure and ground state.", "r²SCAN puts Cu's and Ag's filled d levels too high, so such a compound's gap is typically 0.6 to 1.1 eV too narrow, and can close."], "values": {"sites": {"Li": {"Vzz_1e21_V_per_m2": 0.054, "asymmetry": 0.58, "Vzz_axis": "at 39° to its shortest bond (to S)", "isotope": "7Li", "quadrupole_coupling_size_MHz": 0.053, "highest_NQR_line_MHz": 0.028}, "Ag": {"Vzz_1e21_V_per_m2": 3.44, "asymmetry": 0.37}, "P": {"Vzz_1e21_V_per_m2": 0.173, "asymmetry": 0.39}, "S1": {"Vzz_1e21_V_per_m2": 19.4, "asymmetry": 0.29, "isotope": "33S", "quadrupole_coupling_size_MHz": 32.5, "highest_NQR_line_MHz": 16.5}, "S2": {"Vzz_1e21_V_per_m2": 19.6, "asymmetry": 0.25, "isotope": "33S", "quadrupole_coupling_size_MHz": 33.0, "highest_NQR_line_MHz": 16.7}, "S3": {"Vzz_1e21_V_per_m2": 19.1, "asymmetry": 0.23, "isotope": "33S", "quadrupole_coupling_size_MHz": 32.1, "highest_NQR_line_MHz": 16.2}}}, "structure": {"cell": {"a": 7.708, "b": 6.566, "c": 6.35}, "sites": [["Li", "4b", 0.2451, 0.1877, 0], ["Ag", "2a", 0, 0.3496, 0.4942], ["P", "2a", 0, 0.6874, 0.9939], ["S", "2a", 0, 0.3904, 0.8941], ["S", "2a", 0, 0.7019, 0.3166], ["S", "4b", 0.2167, 0.8339, 0.8812]], "relaxed_in": "r²SCAN", "starting_structure": "a guess, made by putting other elements into another crystal's structure, and relaxing or resizing it with learned potentials"}, "ground_state": {"method": "r²SCAN", "program": "dft", "energy_above_hull_meV_per_atom": 0, "magnetic_order": "none"}, "run_times": {"this_property": ["r²SCAN single point with electric field gradients (16 atoms, 120 k-points): 26 s on 4 vCPUs (Intel Xeon)."]}}